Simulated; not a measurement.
{"formula": "Tl4PuO5", "space_group": "I4/m", "property": "effective masses", "method": {"name": "r²SCAN without spin–orbit coupling or phonons, as the bare bands' conductivity masses, averaged over each edge's carriers at 300 K", "program": "The DFT code and BoltzTraP2 26.3.1"}, "notes": ["A carrier's mass is the harmonic mean over directions.", "The distance to the next band is the least at one k-point, among the states within 0.1 eV of the edge.", "The masses are averaged over magnetic domains.", "The moments are held in their order, which a real crystal may have lost at 300 K. Another order, even of nearly the same energy, can halve or double a heavy mass.", "In reality an actinide's 5f bands are much changed by spin–orbit coupling and by correlation, which are left out, so the figures for any edge that is made of them are only a rough guide.", "The remaining notes are on the crystal's structure and ground state.", "A partly filled 5f shell has several states in r²SCAN, and a calculation can end in one that is up to 0.1 eV per atom above the lowest, with another gap and another ranking of the magnetic orders.", "r²SCAN puts the filled 5f levels of plutonium too high and the empty ones too low, so the real gap may be much wider than r²SCAN's, as it was by 1.5 to 2 eV in our tests of three dioxides.", "r²SCAN can choose the wrong magnetic order, or give one to a crystal that really has none."], "caution": "Some of these results are doubtful; see the notes after them.", "values": {"electron_mass_mₑ": 5.8, "electron_masses_by_direction_mₑ": {"in the ab plane": 12, "along c": 2.8}, "electron_density_of_states_mass_mₑ": 6.4, "effective_density_of_conduction_states_at_300_K_per_cm3": 4e+20, "distance_to_the_next_conduction_band_of_its_spin_eV": 0.03, "hole_mass_mₑ": 4.0, "hole_masses_by_direction_mₑ": {"in the ab plane": 3.2, "along c": 7.4}, "hole_density_of_states_mass_mₑ": 4.5, "effective_density_of_valence_states_at_300_K_per_cm3": 2.4e+20, "distance_to_the_next_valence_band_of_its_spin_eV": 0.34}, "structure": {"cell": {"a": 9.277, "c": 4.469}, "sites": [["Tl", "8h", 0.2017, 0.4165, 0], ["Pu", "2a", 0, 0, 0], ["O", "2b", 0, 0, 0.5], ["O", "8h", 0.1446, 0.8388, 0]], "relaxed_in": "r²SCAN", "starting_structure": "a calculated one from the Alexandria database"}, "ground_state": {"method": "r²SCAN", "program": "dft", "energy_above_hull_meV_per_atom": 34, "magnetic_order": "antiferromagnetic"}, "notes_on_the_results": {"notes": ["The gap of these bands, 0.80 eV, is well under HSE06's, 1.75, so their edges may be other states than the real ones, or have other shapes.", "The magnetic cell is twice as large as the crystal's primitive cell. That folds the bands, so the next band can be the same one, brought from another wavevector.", "The remaining notes are on the crystal's structure and ground state.", "The ground state's moments on plutonium are the spins alone, without the orbital moments that spin–orbit coupling brings. The real moments on plutonium, and their order, may be quite different, or they may vanish.", "In its magnetic order, a distortion strains the crystal by up to 0.4% and shifts atoms by up to 0.01 Å, which is averaged out in the structure that is given."], "on_the_method": {"known_error": "We have no test on magnets or on bands as narrow as its electrons' and holes', whose masses depend strongly on the functional, and whose real carriers often hop as small polarons."}}, "run_times": {"this_property": ["r²SCAN single point with band energies, 5 runs (20 atoms, 112 k-points, spin-polarised): from 67 s to 3.0 min (both of those: bands at 320 k-points) on 16 vCPUs, summing to 10 min.", "BoltzTraP2, band interpolation and Boltzmann transport (20 atoms, 8 bands, 442 irreducible k-points): 7 s on 4 vCPUs (AMD EPYC).", "Together these used 2.7 vCPU-hours."]}}